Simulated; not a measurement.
{"formula": "Y3In5S12", "space_group": "P2_1/m", "property": "surface energy and band edges", "of": {"face": "(1 0 -1)", "termination": "half a plane of Y, with InS at 0.51 Å beneath it as cut"}, "method": {"name": "r²SCAN on a slab, with HSE06 for the band edges that are marked so", "program": "dft", "known_error": "In our tests on ten faces, ionisation energies were on average 0.4 eV off in HSE06 and 0.8 in r²SCAN, and up to 1.1 and 1.7 too low (MgO), and seven faces' affinities 0.3 and 0.4 eV off on average, and up to 0.9 and 1.2; the surface energy is untested."}, "notes": ["The band edges are the crystal's own, and leave out the face's states in the gap.", "The cut leaves half of one plane on each side, and a face that ends in a whole plane can have very different values.", "The cut breaks 9.0 In–S (2.60 to 2.83 Å) and 6.7 Y–S (2.92 to 3.07 Å) bonds per nm², for the two new faces together.", "The slab is bare and stoichiometric. A learned potential (PET-OMat) chose its cut and starting positions, from which r²SCAN relaxed it, with its middle held. A reconstruction may have been missed.", "The remaining notes are on the crystal's structure and ground state.", "The gap in r²SCAN is typically 20 to 30% too narrow, by our tests."], "caution": "Some of these results are doubtful; see the notes after them.", "values": {"surface_energy_J_per_m2": 0.48, "ionisation_energy_eV": 6.08, "electron_affinity_eV": 4.11, "ionisation_energy_hse06_eV": 6.43, "electron_affinity_hse06_eV": 3.99, "gap_at_face_eV": 1.41, "filled_surface_states_above_valence_top_eV": 0.3, "empty_surface_states_below_conduction_bottom_eV": 0.26, "tensile_surface_stress_averaged_over_directions_N_per_m": -0.3, "outer_atoms_move_out_from_slab_middle_A": {"Y": -0.43}}, "structure": {"cell": {"a": 10.954, "b": 3.889, "c": 21.321, "beta": 96.06}, "sites": [["Y", "2e", 0.0294, 0.25, 0.4119], ["Y", "2e", 0.7131, 0.25, 0.7149], ["Y", "2e", 0.9149, 0.25, 0.2352], ["In", "2e", 0.2396, 0.25, 0.9413], ["In", "2e", 0.3507, 0.25, 0.6666], ["In", "2e", 0.5446, 0.25, 0.1745], ["In", "2e", 0.6509, 0.25, 0.527], ["In", "2e", 0.8339, 0.25, 0.8859], ["S", "2e", 0.0602, 0.25, 0.8591], ["S", "2e", 0.1347, 0.25, 0.038], ["S", "2e", 0.1647, 0.25, 0.2106], ["S", "2e", 0.2785, 0.25, 0.3875], ["S", "2e", 0.2918, 0.25, 0.7827], ["S", "2e", 0.4215, 0.25, 0.5526], ["S", "2e", 0.4866, 0.25, 0.2903], ["S", "2e", 0.6073, 0.25, 0.8424], ["S", "2e", 0.6206, 0.25, 0.0623], ["S", "2e", 0.7989, 0.25, 0.3491], ["S", "2e", 0.8759, 0.25, 0.5087], ["S", "2e", 0.9633, 0.25, 0.6842]], "relaxed_in": "r²SCAN", "starting_structure": "a calculated one from the Materials Cloud three-dimensional crystals database, as copied in the data set Massive Atomic Diversity", "slab": {"atoms": 120, "thickness_A": 30.4, "surface_cell": {"a": 3.89, "b": 22.92, "gamma": 90.0}}}, "ground_state": {"method": "r²SCAN", "program": "dft", "energy_above_hull_meV_per_atom": 11, "magnetic_order": "none"}, "notes_on_the_results": {"notes": ["Relaxing forms new In–S bonds of 2.65 Å in place of severed ones.", "It moves In atoms by up to 2.0 Å, so the values are of a face that has rearranged, and may no longer end as it was cut."]}, "run_times": {"this_property": ["The learned potential PET-OMat, first guess at the structure, which DFT may not use (40 atoms): 12 s on 4 vCPUs (AMD EPYC).", "The learned potential PET-OMat, screening and relaxations of candidate slabs, 4 runs: from 2.0 min (at most 128 atoms, 1 face) to 15 min (at most 128 atoms, 14 faces) on 16 vCPUs (AMD EPYC), summing to 28 min.", "r²SCAN relaxation in a fixed cell, 8 runs (cell with vacuum): from 19 s (40 atoms, 5 k-points, 7 steps) to 2.1 min (80 atoms, 12 k-points, 9 steps) on 16 vCPUs (AMD EPYC), summing to 8.4 min.", "r²SCAN single point, 13 runs: from 12 s (40 atoms, 18 k-points) to 70 s (80 atoms, 16 k-points, cell with vacuum) on 16 vCPUs (AMD EPYC), summing to 6.7 min.", "r²SCAN single point with band energies, 5 runs: from 12 s (40 atoms, 18 k-points, bands at 1 k-point) to 2.3 min (120 atoms, 6 k-points, bands at 15 k-points, cell with vacuum) on 16 vCPUs (AMD EPYC), summing to 7.7 min.", "r²SCAN single point with band energies (40 atoms, 10 k-points, bands at 1 k-point): 24 s on 4 vCPUs (AMD EPYC).", "HSE06 single point with band energies (40 atoms, 10 k-points, bands at 4 k-points): 46 s on 32 vCPUs (AMD EPYC).", "HSE06 single point, 2 runs (cell with vacuum): 1.9 min (40 atoms, 8 k-points) and 4.9 min (80 atoms, 4 k-points) on 16 vCPUs (AMD EPYC).", "Together these used 16 vCPU-hours.", "These runs were for 4 cuts of its faces together."]}}